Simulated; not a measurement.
{"material": "Re(0001) on Sr-ended SrSnO₃(010) (orthorhombic perovskite structure)", "family": "metal films on oxides and halides", "design": {"metal": "Re(0001)", "substrate": "SrSnO3(010):Sr"}, "interface": "Re(0001) on Sr-ended SrSnO₃(010) (orthorhombic perovskite structure)", "metal_structure": "hcp", "model": "A clean film on a clean face, at 0 K. It is strained to a common cell with at least six of its atoms to a layer, and never to a smaller one or a multiple of that, even where the two lattices match, so it usually meets the face at many different sites. The work of adhesion is the work to part them, or twice the metal's surface energy if that is less. The contact angle follows from it by the Young–Dupré equation.", "method": "r²SCAN+rVV10 with PAW at 450 eV, in the DFT code. The learned potential PET-MAD searched for the face's reconstruction and the film's placing, and DFT relaxed the lowest that it found, with the ceramic's lower half held and the film's outer layers rigid. There is no dipole correction. Each material's crystal and surface energy, and an insulator's band edges, were calculated once beforehand, and aren't among this design's timed runs.", "check_against_measurements": {"summary": "The work of adhesion was compared with published wetting, mostly read at second hand (Harding 1970, Ogino 1973, Li 1992, Gladkikh 2015, and others). Nearly all is of liquid drops, whose works were divided by 0.78, the median ratio of the liquids' measured tensions to the calculated surface energies. On 46 pairs, changes were 0.73 J/m² off, against 0.84 for predicting none, but changes of substrate alone were no better than predicting none, and Fe, Co and Ni on silica came out about 1 J/m² too low. So the least change is supported only for a change of metal. A single contact angle, fitted to all pairs, does better, at 0.60. Pairs that reacted in the laboratory were left out, though some are allowed here, such as Ti on MgO. The angle was not scored, and the height and the barrier are unchecked. Three pairs that were found later, on Y₂O₃ and BaTiO₃, were missed by 0.4 to 0.6 J/m², and leave those figures nearly as they are. Only 16 of the listed crystals were compared, so the rest are unchecked, as are films of Sb, Bi and compounds.", "properties": {"work of adhesion": {"bar": "missed, with an error in a change of 0.73 J/m² where at most 0.45 was allowed, and 73% of signs right where 80% were needed", "least_change_taken_as_resolved": "0.8 J/m²"}}, "failed": {"a work of adhesion's change between two substrates": "an error in a change of 0.68 J/m², against a bar of 0.45 and 0.60 for predicting no change"}}, "warnings": ["This face's ending names its highest atoms, or an ionic crystal's highest cation, which needn't make up its whole outer plane.", "A barrier below about 1 eV may be no barrier at all, since r²SCAN's Fermi level stops near its own conduction edge, which lies up to 0.8 eV below HSE06's."], "work_of_adhesion_J_per_m2": 0.96, "work_to_part_J_per_m2": 0.96, "work_to_part_before_sides_relax_J_per_m2": 2.34, "work_to_part_by_PET_MAD_J_per_m2": 0.89, "given_back_as_sides_relax_J_per_m2": {"film": 0.82, "ceramic": 0.56}, "contact_angle_degrees": 134, "metal_surface_energy_J_per_m2": 3.21, "ceramic_surface_energy_mean_of_both_faces_J_per_m2": 1.5, "first_layer_above_highest_ceramic_atom_angstrom": 2.43, "first_layer_to_nearest_ceramic_atom": {"Re–Sr": {"least_angstrom": 3.07, "mean_angstrom": 3.37, "film_atoms": 15, "film_atoms_near_the_least": 10, "near_means_within_angstrom": 0.35}, "Re–O": {"least_angstrom": 1.92, "mean_angstrom": 3.17, "film_atoms": 15, "film_atoms_near_the_least": 3, "near_means_within_angstrom": 0.35}, "Re–Sn": {"least_angstrom": 4.12, "mean_angstrom": 5.08, "film_atoms": 15, "film_atoms_near_the_least": 3, "near_means_within_angstrom": 0.35}}, "in_the_top_angstrom_of_a_cell_of_the_bare_face": "2 O and 2 Sr", "area_angstrom2": 97.8, "film_principal_strains": [0.016, -0.0224], "angle_as_laid_between_film_shortest_in_plane_bond_and_face_shortest_repeat_degrees": 15.9, "k_mesh": [3, 2, 1], "electron_barrier_with_HSE06_edges_eV": 0.04, "ceramic_HSE06_gap_on_its_mesh_eV": 3.64, "barrier_range_over_the_middle_atoms_eV": 0.97, "barrier_definition": "The bulk's HSE06 conduction edge, lined up on the electrostatic potential at the slab's middle atoms, less the slab's r²SCAN+rVV10 Fermi level. The range is the span of those atoms' line-ups. That span is between single sites of a thin, relaxed slab, and isn't the mean's error. In 173 test designs the innermost atoms alone moved the mean by at most about 0.25 eV.", "bulk_HSE06_and_r2SCAN_edges_seconds_on_16_CPUs": 79, "crystals": ["SrSnO₃ is indexed in Pnma, with a = 5.713 Å, b = 8.066 Å, c = 5.703 Å, as DFT relaxed it. It started from the Crystallography Open Database's entry 9014162, which PET-MAD relaxed first."], "structure_relaxed_by_PET_MAD": {"cell_angstrom": [[5.703, 5.713, 0.0], [-11.406, 5.713, 0.0], [0.0, 0.0, 34.99]], "elements": ["Sr", "Sr", "Sr", "Sr", "Sr", "Sr", "O", "O", "O", "O", "O", "O", "O", "O", "O", "O", "O", "O", "Sn", "Sn", "Sn", "Sn", "Sn", "Sn", "O", "O", "O", "O", "O", "O", "Sr", "Sr", "Sr", "Sr", "Sr", "Sr", "O", "O", "O", "O", "O", "O", "O", "O", "O", "O", "O", "O", "Sn", "Sn", "Sn", "Sn", "Sn", "Sn", "O", "O", "O", "O", "O", "O", "Sr", "Sr", "Sr", "Sr", "Sr", "Sr", "O", "O", "O", "O", "O", "O", "O", "O", "O", "O", "O", "O", "Sn", "Sn", "Sn", "Sn", "Sn", "Sn", "O", "O", "O", "O", "O", "O", "Sr", "Sr", "Sr", "Sr", "Sr", "Sr", "O", "O", "O", "O", "O", "O", "O", "O", "O", "O", "O", "O", "Sn", "Sn", "Sn", "Sn", "Sn", "Sn", "O", "O", "O", "O", "O", "O", "Re", "Re", "Re", "Re", "Re", "Re", "Re", "Re", "Re", "Re", "Re", "Re", "Re", "Re", "Re", "Re", "Re", "Re", "Re", "Re", "Re", "Re", "Re", "Re", "Re", "Re", "Re", "Re", "Re", "Re", "Re", "Re", "Re", "Re", "Re", "Re", "Re", "Re", "Re", "Re", "Re", "Re", "Re", "Re", "Re", "Re", "Re", "Re", "Re", "Re", "Re", "Re", "Re", "Re", "Re", "Re", "Re", "Re", "Re", "Re"], "positions_angstrom": [[-2.856, 5.983, 19.88], [-8.784, 5.738, 19.731], [3.076, 5.51, 19.87], [-0.189, 8.686, 19.792], [-5.712, 8.713, 19.824], [0.07, 2.754, 19.862], [-2.999, 2.437, 20.302], [-2.753, 8.786, 19.873], [-8.224, 8.57, 19.863], [5.632, 5.551, 19.847], [0.289, 6.113, 20.313], [-6.372, 5.693, 20.395], [1.163, 7.404, 17.886], [-4.48, 7.249, 18.242], [-10.162, 7.324, 18.047], [-4.217, 4.454, 18.483], [-4.127, 10.182, 17.749], [1.532, 4.45, 18.206], [-2.925, 2.913, 17.994], [-2.876, 8.602, 17.868], [-8.542, 8.56, 17.871], [-5.698, 5.713, 17.776], [-5.731, 11.448, 17.828], [0.02, 5.731, 17.939], [-1.342, 4.202, 18.395], [-6.898, 4.094, 17.652], [4.377, 4.181, 17.543], [-1.644, 1.341, 17.883], [-1.604, 6.94, 17.937], [-7.301, 6.912, 17.636], [2.822, 5.708, 15.853], [-2.752, 5.804, 15.755], [-8.644, 5.793, 15.764], [-0.033, 2.87, 15.845], [-5.631, 2.921, 15.753], [-5.669, 8.662, 15.78], [-2.996, 3.118, 15.963], [-3.126, 8.357, 15.865], [2.481, 2.86, 15.853], [-5.239, 5.634, 15.833], [-11.2, 5.879, 15.82], [0.12, 5.502, 15.922], [-1.253, 1.642, 14.075], [-1.207, 7.316, 14.093], [-6.946, 7.3, 14.14], [-1.647, 4.504, 13.986], [-7.304, 4.448, 14.147], [4.088, 4.461, 14.109], [-5.708, 5.696, 13.794], [-0.035, 0.009, 13.786], [-0.013, 5.681, 13.798], [-2.831, 2.869, 13.808], [-2.825, 8.545, 13.8], [2.862, 2.84, 13.801], [-4.496, 4.044, 13.589], [-4.47, 9.8, 13.692], [1.229, 4.082, 13.591], [1.638, 6.927, 13.806], [-4.08, 6.936, 13.559], [-9.784, 6.934, 13.572], [-2.883, 5.56, 11.784], [-8.586, 5.56, 11.784], [2.82, 5.56, 11.784], [0.031, 8.416, 11.784], [-5.672, 8.416, 11.784], [0.031, 2.703, 11.784], [-2.467, 2.931, 11.784], [-2.467, 8.644, 11.784], [-8.171, 8.644, 11.784], [5.319, 5.788, 11.784], [-0.384, 5.788, 11.784], [-6.088, 5.788, 11.784], [1.616, 6.95, 10.038], [-4.088, 6.95, 10.038], [-9.791, 6.95, 10.038], [-4.469, 4.093, 10.038], [-4.469, 9.806, 10.038], [1.234, 4.093, 10.038], [-2.848, 2.852, 9.778], [-2.848, 8.566, 9.778], [-8.551, 8.566, 9.778], [-5.708, 5.71, 9.778], [5.698, 5.71, 9.778], [-0.005, 5.71, 9.778], [-1.613, 4.468, 9.465], [-7.317, 4.468, 9.465], [4.09, 4.468, 9.465], [-1.24, 1.611, 9.466], [-1.24, 7.324, 9.466], [-6.943, 7.324, 9.466], [2.893, 5.846, 7.699], [-2.81, 5.846, 7.699], [-8.513, 5.846, 7.699], [-0.042, 2.99, 7.7], [-5.745, 2.99, 7.7], [-5.745, 8.704, 7.7], [-3.213, 2.801, 7.757], [-3.213, 8.514, 7.757], [2.49, 2.801, 7.757], [-5.343, 5.659, 7.757], [-11.046, 5.659, 7.757], [0.36, 5.659, 7.757], [-1.3, 1.556, 5.961], [-1.3, 7.27, 5.961], [-7.003, 7.27, 5.961], [-1.552, 4.413, 5.962], [-7.255, 4.413, 5.962], [4.151, 4.413, 5.962], [-5.652, 5.733, 5.772], [-11.356, 5.733, 5.772], [0.051, 5.733, 5.772], [-2.902, 2.876, 5.772], [-2.902, 8.59, 5.772], [2.801, 2.876, 5.772], [-4.503, 4.08, 5.502], [-4.503, 9.793, 5.502], [1.2, 4.08, 5.502], [1.652, 6.936, 5.5], [-4.052, 6.936, 5.5], [-9.755, 6.936, 5.5], [-2.097, 6.978, 22.934], [-0.052, 8.73, 22.926], [-2.759, 9.594, 22.83], [-5.523, 10.431, 22.84], [-8.298, 11.284, 22.95], [-10.994, 11.83, 22.181], [1.734, 10.728, 22.911], [-0.737, 11.444, 22.24], [-3.574, 12.295, 22.884], [-6.268, 13.05, 22.929], [-8.789, 13.918, 22.167], [-4.773, 7.691, 22.923], [-1.757, 14.222, 22.809], [-4.359, 14.985, 22.914], [-7.018, 15.716, 22.9], [-0.518, 7.297, 25.035], [1.406, 9.208, 25.031], [-1.274, 10.014, 24.959], [-3.947, 10.743, 24.968], [-6.597, 11.498, 25.03], [-9.318, 12.327, 24.998], [3.273, 11.132, 25.047], [0.599, 11.89, 25.025], [-2.016, 12.649, 24.953], [-4.694, 13.406, 25.036], [-7.387, 14.178, 25.035], [-3.193, 8.107, 25.038], [-5.86, 8.866, 24.991], [-8.49, 9.592, 25.023], [-5.463, 16.114, 25.024], [-2.05, 6.951, 27.265], [-0.149, 8.855, 27.265], [-2.811, 9.617, 27.265], [-5.472, 10.379, 27.265], [-8.134, 11.14, 27.265], [-10.795, 11.902, 27.265], [1.752, 10.76, 27.265], [-0.91, 11.521, 27.265], [-3.571, 12.283, 27.265], [-6.233, 13.045, 27.265], [-8.894, 13.807, 27.265], [-4.712, 7.713, 27.265], [-1.67, 14.188, 27.265], [-4.332, 14.949, 27.265], [-6.993, 15.711, 27.265], [-0.53, 7.332, 29.49], [1.372, 9.236, 29.49], [-1.29, 9.998, 29.49], [-3.952, 10.76, 29.49], [-6.613, 11.521, 29.49], [-9.274, 12.283, 29.49], [3.272, 11.14, 29.49], [0.611, 11.902, 29.49], [-2.05, 12.664, 29.49], [-4.712, 13.426, 29.49], [-7.373, 14.188, 29.49], [-3.191, 8.094, 29.49], [-5.853, 8.855, 29.49], [-8.514, 9.617, 29.49], [-5.472, 16.092, 29.49]]}, "structure_relaxed_by_DFT": {"cell_angstrom": [[5.703, 5.713, 0.0], [-11.406, 5.713, 0.0], [0.0, 0.0, 34.99]], "elements": ["Sr", "Sr", "Sr", "Sr", "Sr", "Sr", "O", "O", "O", "O", "O", "O", "O", "O", "O", "O", "O", "O", "Sn", "Sn", "Sn", "Sn", "Sn", "Sn", "O", "O", "O", "O", "O", "O", "Sr", "Sr", "Sr", "Sr", "Sr", "Sr", "O", "O", "O", "O", "O", "O", "O", "O", "O", "O", "O", "O", "Sn", "Sn", "Sn", "Sn", "Sn", "Sn", "O", "O", "O", "O", "O", "O", "Sr", "Sr", "Sr", "Sr", "Sr", "Sr", "O", "O", "O", "O", "O", "O", "O", "O", "O", "O", "O", "O", "Sn", "Sn", "Sn", "Sn", "Sn", "Sn", "O", "O", "O", "O", "O", "O", "Sr", "Sr", "Sr", "Sr", "Sr", "Sr", "O", "O", "O", "O", "O", "O", "O", "O", "O", "O", "O", "O", "Sn", "Sn", "Sn", "Sn", "Sn", "Sn", "O", "O", "O", "O", "O", "O", "Re", "Re", "Re", "Re", "Re", "Re", "Re", "Re", "Re", "Re", "Re", "Re", "Re", "Re", "Re", "Re", "Re", "Re", "Re", "Re", "Re", "Re", "Re", "Re", "Re", "Re", "Re", "Re", "Re", "Re", "Re", "Re", "Re", "Re", "Re", "Re", "Re", "Re", "Re", "Re", "Re", "Re", "Re", "Re", "Re", "Re", "Re", "Re", "Re", "Re", "Re", "Re", "Re", "Re", "Re", "Re", "Re", "Re", "Re", "Re"], "positions_angstrom": [[-2.837, 5.998, 19.804], [-8.783, 5.756, 19.678], [3.079, 5.532, 19.775], [-0.184, 8.704, 19.736], [-5.758, 8.702, 19.756], [0.072, 2.787, 19.816], [-2.924, 2.442, 20.157], [-2.735, 8.724, 19.814], [-8.299, 8.582, 19.797], [5.617, 5.575, 19.773], [0.223, 6.083, 20.162], [-6.332, 5.738, 20.222], [1.141, 7.44, 17.808], [-4.499, 7.286, 18.147], [-10.197, 7.356, 17.972], [-4.19, 4.48, 18.401], [-4.116, 10.197, 17.712], [1.571, 4.501, 18.059], [-2.924, 2.902, 17.992], [-2.877, 8.608, 17.826], [-8.56, 8.571, 17.814], [-5.727, 5.727, 17.815], [-5.735, 11.45, 17.775], [0.024, 5.76, 17.942], [-1.307, 4.176, 18.25], [-6.918, 4.113, 17.595], [4.387, 4.167, 17.488], [-1.665, 1.32, 17.742], [-1.616, 6.94, 17.823], [-7.312, 6.939, 17.573], [2.789, 5.712, 15.851], [-2.774, 5.784, 15.784], [-8.632, 5.784, 15.751], [-0.072, 2.888, 15.891], [-5.639, 2.92, 15.758], [-5.666, 8.617, 15.782], [-3.014, 3.12, 15.925], [-3.134, 8.374, 15.824], [2.456, 2.853, 15.804], [-5.275, 5.657, 15.83], [-11.166, 5.87, 15.779], [0.122, 5.53, 15.883], [-1.24, 1.658, 14.056], [-1.204, 7.332, 14.056], [-6.949, 7.308, 14.104], [-1.666, 4.523, 13.964], [-7.318, 4.458, 14.104], [4.075, 4.471, 14.083], [-5.71, 5.697, 13.802], [-0.038, 0.01, 13.782], [-0.018, 5.685, 13.802], [-2.834, 2.873, 13.816], [-2.83, 8.544, 13.793], [2.849, 2.844, 13.793], [-4.498, 4.051, 13.567], [-4.473, 9.799, 13.646], [1.232, 4.098, 13.546], [1.635, 6.935, 13.754], [-4.09, 6.942, 13.538], [-9.788, 6.936, 13.524], [-2.883, 5.56, 11.784], [-8.586, 5.56, 11.784], [2.82, 5.56, 11.784], [0.031, 8.416, 11.784], [-5.672, 8.416, 11.784], [0.031, 2.703, 11.784], [-2.467, 2.931, 11.784], [-2.467, 8.644, 11.784], [-8.171, 8.644, 11.784], [5.319, 5.788, 11.784], [-0.384, 5.788, 11.784], [-6.088, 5.788, 11.784], [1.616, 6.95, 10.038], [-4.088, 6.95, 10.038], [-9.791, 6.95, 10.038], [-4.469, 4.093, 10.038], [-4.469, 9.806, 10.038], [1.234, 4.093, 10.038], [-2.848, 2.852, 9.778], [-2.848, 8.566, 9.778], [-8.551, 8.566, 9.778], [-5.708, 5.71, 9.778], [5.698, 5.71, 9.778], [-0.005, 5.71, 9.778], [-1.613, 4.468, 9.465], [-7.317, 4.468, 9.465], [4.09, 4.468, 9.465], [-1.24, 1.611, 9.466], [-1.24, 7.324, 9.466], [-6.943, 7.324, 9.466], [2.893, 5.846, 7.699], [-2.81, 5.846, 7.699], [-8.513, 5.846, 7.699], [-0.042, 2.99, 7.7], [-5.745, 2.99, 7.7], [-5.745, 8.704, 7.7], [-3.213, 2.801, 7.757], [-3.213, 8.514, 7.757], [2.49, 2.801, 7.757], [-5.343, 5.659, 7.757], [-11.046, 5.659, 7.757], [0.36, 5.659, 7.757], [-1.3, 1.556, 5.961], [-1.3, 7.27, 5.961], [-7.003, 7.27, 5.961], [-1.552, 4.413, 5.962], [-7.255, 4.413, 5.962], [4.151, 4.413, 5.962], [-5.652, 5.733, 5.772], [-11.356, 5.733, 5.772], [0.051, 5.733, 5.772], [-2.902, 2.876, 5.772], [-2.902, 8.59, 5.772], [2.801, 2.876, 5.772], [-4.503, 4.08, 5.502], [-4.503, 9.793, 5.502], [1.2, 4.08, 5.502], [1.652, 6.936, 5.5], [-4.052, 6.936, 5.5], [-9.755, 6.936, 5.5], [-2.098, 7.01, 22.815], [0.042, 8.692, 22.836], [-2.687, 9.613, 22.732], [-5.473, 10.431, 22.771], [-8.281, 11.313, 22.84], [-10.91, 11.858, 22.091], [1.757, 10.78, 22.799], [-0.721, 11.485, 22.144], [-3.503, 12.28, 22.79], [-6.201, 13.03, 22.813], [-8.801, 13.886, 22.081], [-4.71, 7.729, 22.802], [-1.702, 14.236, 22.734], [-4.278, 14.956, 22.804], [-6.977, 15.72, 22.783], [-0.476, 7.285, 24.879], [1.464, 9.206, 24.912], [-1.22, 10.009, 24.82], [-3.893, 10.748, 24.854], [-6.564, 11.507, 24.895], [-9.284, 12.332, 24.865], [3.3, 11.146, 24.903], [0.626, 11.893, 24.84], [-1.972, 12.649, 24.802], [-4.654, 13.409, 24.898], [-7.34, 14.176, 24.848], [-3.147, 8.1, 24.904], [-5.813, 8.867, 24.868], [-8.451, 9.606, 24.901], [-5.417, 16.107, 24.845], [-2.016, 6.963, 27.148], [-0.115, 8.868, 27.148], [-2.776, 9.629, 27.148], [-5.438, 10.391, 27.148], [-8.099, 11.153, 27.148], [-10.761, 11.915, 27.148], [1.786, 10.772, 27.148], [-0.875, 11.534, 27.148], [-3.537, 12.296, 27.148], [-6.198, 13.057, 27.148], [-8.86, 13.819, 27.148], [-4.678, 7.725, 27.148], [-1.636, 14.2, 27.148], [-4.297, 14.962, 27.148], [-6.959, 15.723, 27.148], [-0.495, 7.344, 29.372], [1.406, 9.248, 29.372], [-1.256, 10.01, 29.372], [-3.917, 10.772, 29.372], [-6.579, 11.534, 29.372], [-9.24, 12.296, 29.372], [3.307, 11.153, 29.372], [0.646, 11.915, 29.372], [-2.016, 12.676, 29.372], [-4.678, 13.438, 29.372], [-7.339, 14.2, 29.372], [-3.157, 8.106, 29.372], [-5.818, 8.868, 29.372], [-8.48, 9.629, 29.372], [-5.438, 16.104, 29.372]]}, "notes_on_the_results": {"warnings": ["The ceramic's top, from which the height is taken, is at its highest O, and 0.35 Å above the bare face's. Of the atoms in its outer 1 Å, 3 of 6 O have risen by 0.29 to 0.35 Å and 1 of 6 Sr has risen by 0.11 Å. The rest have kept their heights within 0.1 Å."]}, "run_times": ["search of a film's placings with PET-MAD (180 atoms): 279 s on 16 vCPUs (AMD EPYC).", "r²SCAN+rVV10 relaxation of a slab, 5 runs (60 to 180 atoms): 95 to 1,195 s each on 16 vCPUs (AMD EPYC).", "r²SCAN+rVV10 levels of a slab (180 atoms): 152 s on 16 vCPUs (AMD EPYC)."]}